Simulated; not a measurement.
{"formula": "YFeCo3B", "space_group": "P6/mmm", "property": "phonon-limited electrical resistivity", "method": {"name": "Harmonic phonons and their coupling to each spin's electrons by linear response in PBEsol, without spin–orbit coupling, and then the Boltzmann equation with the spins held in the ground state's order, whose result our own script scales to the converged plasma energies", "program": "dft", "known_error": "It leaves out magnons and disorder of the spins, and in our tests it gave 0.24 to 0.79 times the measured resistivities of seven magnets that are ordered at 300 K, and Fe's current a polarisation of 21%, against 77% measured in a film (arXiv:2412.20531)."}, "notes": ["The mesh of phonons stands for a supercell 13 Å wide.", "Magnons and disorder of the spins are left out. They add to the resistivity and mix the two spins' currents, the more so the nearer the ordering temperature is, which isn't calculated here.", "A magnet's phonons are interpolated plainly, with no correction from the mesh for the Fermi surface, which can put λ a fifth or more off.", "These numbers are for spins that are held in order, which can itself make directions differ. If the real crystal orders only below 300 K, or not at all, then at 300 K its current isn't polarised, and any disordered moments may scatter more than the phonons do.", "It's in PBEsol since we don't run r²SCAN's linear response on magnets.", "The remaining notes are on the crystal's structure and ground state.", "r²SCAN puts the magnetic metals Cr, Fe and Co too low in energy beside many of their compounds, so one that has been made can seem unstable, most of all where that element is among its competing phases.", "r²SCAN can give a metal moments that are too large, or that the real one lacks, and can choose the wrong order."], "caution": "Some of these results are doubtful; see the notes after them.", "values": {"resistivity_300K_microohm_cm": 140, "resistivity_by_axis_300K_microohm_cm": {"a": 130, "c": 190}, "current_weighted_mean_free_path_300K_nm": 2.2, "size_of_the_currents_spin_polarisation_percent": 0, "carriers_by_spin": {"each": {"plasma_energy_eV": 1.3, "states_at_fermi_level_per_eV_per_atom": 0.48, "electron_phonon_coupling_lambda": 0.51, "transport_electron_phonon_coupling": 0.44}}}, "structure": {"cell": {"a": 5.061, "c": 6.804}, "sites": [["Y", "1a", 0, 0, 0], ["Y", "1b", 0, 0, 0.5], ["Fe", "2c", "1/3", "2/3", 0], ["Co", "6i", 0.5, 0, 0.2869], ["B", "2d", "1/3", "2/3", 0.5]], "relaxed_in": "r²SCAN", "starting_structure": "a calculated one from the Materials Project"}, "ground_state": {"method": "r²SCAN", "program": "dft", "energy_above_hull_meV_per_atom": 74, "magnetic_order": "antiferromagnetic"}, "notes_on_the_results": {"notes": ["The values aren't for the structure given, but for the one to which it relaxes again in PBEsol, where its volume is 5.0% smaller. The moments within its atoms' spheres are 43% below the ground state's.", "The resistivity that is given without an axis is the inverse of the conductivity's mean over directions, any mean free path is a mean too, and each plasma energy a root mean square. The mean free path is so short that a real crystal's resistivity would begin to saturate.", "The two spins conduct alike along every direction, so the current isn't polarised.", "Any mean free path isn't scaled to the converged plasma energies, and its convergence wasn't checked. With an eighth of the points on the mesh for the Fermi surface, the resistivity differs by up to 20%. For a spin that carries much of the current, the density of states on the mesh for the Fermi surface is 6% above the converged one, so λ is probably about as much too high. The phonons' own mesh wasn't refined. The phonons were calculated directly at none of the wavevectors that would double the magnetic cell, so an instability there could be missed."]}, "run_times": {"this_property": ["PBEsol single point, 2 runs (24 atoms, spin-polarised): 18 s (50 k-points) and 2.2 min (400 k-points) on 4 vCPUs.", "PBEsol relaxation (24 atoms, 192 k-points, spin-polarised, 6 steps): 79 s on 4 vCPUs (Intel Xeon 6975P-C).", "PBEsol DFPT electron–phonon coupling with its ground state and Boltzmann resistivity (24 atoms, 72 k-points, 9-point q-mesh, 1,944-point fine k- and q-mesh, spin-polarised): 7.1 h on 60 vCPUs (Intel Xeon).", "Together these used 425 vCPU-hours."]}}